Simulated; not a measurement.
{"property": "capture of carriers at a defect's level", "host": "orthorhombic Si₂N₂O", "formula": "Si2N2O", "space_group": "Cmc2_1", "defect": "Sb on a site of Si", "symbol": "Sb_Si", "level": "(-2/-3)", "method": "Every value is calculated by DFT, and not measured, in our plane-wave PAW DFT code. Each is under its method's name: the screened hybrid HSE06; DD-r²SCAN, which is r²SCAN with a share of 1/ε∞ = 0.311 of unscreened exact exchange; the middle-range hybrid HISS; or plain r²SCAN, whose gap is too narrow. The cell has 160 sites, on r²SCAN's lattice, with one mean-value k-point and smooth cutoffs centred on 510 eV (HSE06 and HISS) and 540 eV (DD-r²SCAN and r²SCAN). Each charge's start came from a search of many sites, shapes and spins in r²SCAN and HSE06. HSE06 relaxed those starts. To find two states that a downhill path joins, one charge's structure is then given the other charge and relaxed. Each method relaxed both states at those spins, and followed each along the line through the minima, with closed shells kept unpolarised. Lower electronic states were searched for at both minima's structures, and not at the other points. The points take a looser SCF tolerance than the default, which moved a test's energy by under 0.2 meV. Where the carrier leaves its orbital on the defect, the difference of the two curves is extended as a straight line. Levels have Kumagai and Oba's correction (Phys. Rev. B 89, 195205), and count from that method's own band edges. The ions beyond the cell are added, as a second vibration that a point charge displaces, to the relaxation energies, Huang–Rhys factors, light, barriers and cross-sections. Cross-sections follow Alkauskas, Yan and Van de Walle (Phys. Rev. B 90, 075202), on each method's anharmonic curves. All take HSE06's electron–phonon coupling with the bands within 26 meV of the edge, uncorrected for the cell's charge, and a point charge's Sommerfeld factor at HSE06's harmonic mean mass. That analysis is by our own code. There is no spin–orbit coupling, dispersion term, vibrational entropy or narrowing of the gap by vibrations.", "lab_check": {"result": "This kind missed most of the marks that were set before it was compared with measurements. Only its levels passed. The figures are HSE06's, mostly for Si, Ge and GaN, and no gate oxide or silicon nitride was checked.", "levels": "Passed in HSE06 and DD-r²SCAN, and missed in the other two. 55 of 57 were found, and missed by 0.13 eV on average (10% of the gap), and by up to 0.67. DD-r²SCAN's missed by 0.13, HISS's by 0.18 and r²SCAN's by 0.28. Differences within a host missed by 0.14 eV, which is 90% of their mean size, though those over 0.2 eV had the right sign in 93% of pairs. The only three in oxides (Ga₂O₃ and ZnO) were all about 0.4 eV too shallow (34 to 71% of their depth). HSE06's gaps of GaN and AlN are 8% too narrow, and the other hybrids' 5 to 16% too wide. Oxides' gaps may be further off.", "relaxation_energies": "Missed. 20 were too large by 0.17 eV on average (53% of the measured mean), as an offset and not a factor, and the other hybrids' were larger still. In GaN about 0.07 eV of that comes from how the measured ones are defined. Changes within a host were good to 28%, and those over 0.1 eV had the right sign in 96% of pairs. Ten phonon energies were 37% too low, largely as they leave out the ions beyond the cell.", "light": "Missed. All 16 energies were too low, by 0.45 eV on average (17%; DD-r²SCAN's missed by 12% and HISS's by 11%) and by up to 1.3 in ZnO, though changes over 0.2 eV within a host all had the right sign. Ten widths in GaN were within 11% on average, but their order was unreliable.", "cross_sections": "Missed badly. 30 of 44 got a value. The 16 that release under three times their relaxation energy were off by a median factor of 10, and by up to 10⁵. The other 14 were off by a median factor of about 6,000, and by up to 10¹⁰ or more, nearly all too low, as were all 7 at attractive centres.", "barriers": "Missed. The cross-sections' own had a value for only 11, which missed by 0.02 eV on average, or as much as their size. Of the 16 classical barriers on the curves, 8 were under 0.1 eV, and the rest were 0.12 to 2.3 eV. So a high barrier or a small cross-section here doesn't show that the real capture is slow."}, "known_error": "A random sample, of 69 levels of 25 defects, was repeated in HSE06 in a cell about twice as large, at one k-point. In gaps over 2 eV the levels moved by 0.3% of the gap on average, the relaxation energies by 1.5% of their mean and the barriers by 5% of theirs. In narrower gaps those were 1.3%, 7% and 27%, the last mostly in a few cases. Cross-sections typically moved under twofold, but at worst by over 10⁵ (in Ge). By the later, fuller set of those repeats, about one in nine distances between the minima, and one in seven Huang–Rhys factors, moved by 10% or more. Searching 26 crossings in all coordinates changed their barriers by about 20% of their mean, and lowered 5 by over 0.1 eV. In a small cell, VASP's HSE06 repeated 172 sums of the two relaxation energies to 0.3% of their mean in the wider gaps, and to 0.5% in the narrower. In one more it ended in another electronic state, and was 55% higher. A barrier that rests on an extended curve is rough. Searching 47 defects again, with three times the random moves, found a state that was over 0.1 eV lower at 5 of their 154 stable charges (3%), all in oxides.", "definitions": "Q is the mass-weighted distance along the straight line from the higher charge's minimum (x = 0) to the lower's (x = 1). A charge's relaxation energy is its energy at the other's structure above its own minimum. Its phonon energy is from the cell's curvature along Q about that minimum, and its Huang–Rhys factor counts the phonons in its relaxation. A barrier on the curves is the least classical energy at which the two states meet, with the carrier at its band's edge. Tunnelling or a crossing off the line can make a real activation energy far lower, and a repulsive centre's field adds to it. Marcus's is (released − λ)²/4λ, for the mean relaxation energy λ, where the two are within twofold. A capture is inverted if it releases more than the final charge's relaxation energy. Light's energies are vertical ones, between the level and that band's edge. They're given where they lie in the gap and both charges keep the carrier on the defect, and don't show that it glows. A width is at half height, for a Gaussian. It takes one vibration along the line for all those in the cell, and so is narrower than they would give wherever soft and stiff ones both take part. A cross-section is for direct capture by many phonons alone, into one final structure, and is the coefficient over √(3kT/m), with the density-of-states mass. It leaves out capture through excited or hydrogen-like states, other vibrations, Auger capture and light, so a real one can be far larger. The carrier is taken to be in its band, though many oxides trap holes by themselves. A host's atom between the sites, with an empty site beside it, has sometimes just swung aside by about 1 Å, with its bonds whole. A small v is a vacancy.", "notes_with_values_in_HSE06_unless_they_name_another_method": ["Some of these results are doubtful; see the notes after them."], "band_gap_eV": {"HSE06": 6.6, "DD-r²SCAN": 8.05, "HISS": 7.43, "r²SCAN": 5.63}, "level_above_valence_band_eV": {"HSE06": 5.55, "DD-r²SCAN": 6.57, "HISS": 6.17, "r²SCAN": 4.94}, "distance_between_the_minima_u½Å": {"HSE06": 2.92, "DD-r²SCAN": 3.04, "HISS": 3.07, "r²SCAN": 2.88}, "longest_move_of_an_atom_Å": {"HSE06": 0.46, "DD-r²SCAN": 0.48, "HISS": 0.49, "r²SCAN": 0.44}, "part_of_each_relaxation_energy_from_ions_beyond_the_cell_eV": 0.24, "states": [{"charge": -2, "net_spin_μB": 1, "structure_in_HSE06": "One O lies between the sites, with 2 Si at 1.76 to 1.83 Å and 1 Sb at 2.25 Å. One Sb lies 0.66 Å from a 4-fold site of Si, with 3 N at 2.08 to 2.24 Å, 1 O at 2.25 Å and 1 Si at 2.57 Å. A 2-fold site of O is empty, 1.47 Å from the O and 1.05 Å from the Sb. Those two atoms are 2.25 Å apart.", "relaxation_energy_eV": {"HSE06": 1.27, "DD-r²SCAN": 1.36, "HISS": 1.38, "r²SCAN": 1.22}, "phonon_energy_meV": {"HSE06": 35, "DD-r²SCAN": 35, "HISS": 35, "r²SCAN": 34}, "Huang_Rhys_factor": {"HSE06": 31.0, "DD-r²SCAN": 34.0, "HISS": 34.0, "r²SCAN": 30.0}}, {"charge": -3, "net_spin_μB": 0, "structure_in_HSE06": "One O lies between the sites, with 2 Si at 1.76 to 1.84 Å and 1 Sb at 2.24 Å. One Sb lies about midway between a 4-fold site of Si and a 2-fold site of O, both empty, with 3 N at 2.13 to 2.69 Å, 1 O at 2.24 Å and 1 Si at 2.45 Å. Those two atoms are 2.24 Å apart.", "relaxation_energy_eV": {"HSE06": 1.34, "DD-r²SCAN": 1.44, "HISS": 1.46, "r²SCAN": 1.29}, "phonon_energy_meV": {"HSE06": 33, "DD-r²SCAN": 33, "HISS": 33, "r²SCAN": 33}, "Huang_Rhys_factor": {"HSE06": 35.0, "DD-r²SCAN": 38.0, "HISS": 39.0, "r²SCAN": 34.0}}], "electron_capture": {"reaction": "Sb_Si(-2) + e⁻ → Sb_Si(-3)", "centre": "repulsive", "energy_released_eV": {"HSE06": 1.04, "DD-r²SCAN": 1.48, "HISS": 1.26, "r²SCAN": 0.69}, "barrier_on_the_curves_eV": {"HSE06": 0.02, "DD-r²SCAN": 0.0, "HISS": 0.01, "r²SCAN": 0.07}, "Marcus's_barrier_eV": {"HSE06": 0.01, "DD-r²SCAN": 0.0, "HISS": 0.0, "r²SCAN": 0.06}, "absorbed_light_that_frees_the_carrier_eV": {"HSE06": 2.31, "DD-r²SCAN": 2.84, "HISS": 2.64, "r²SCAN": 1.91}, "doubts_on_the_cross_section": "With the coupling at Sb_Si(-2) instead, HSE06 gives 1.2e-23 cm². A point charge overstates the repulsion of so heavy or weakly screened a carrier.", "direct_multiphonon_cross_section_at_300_K_cm²": {"HSE06": 3.7e-21, "DD-r²SCAN": 7.5e-21, "HISS": 5.6e-21, "r²SCAN": 5.4e-22}, "its_range_among_the_hybrids_in_decades": 0.3, "in_HSE06": {"coupling_eV_per_u½Å": 0.026, "coupling_taken_at": "Sb_Si(-3)", "Sommerfeld_factor_at_300_K": 8.3e-07, "coefficient_at_300_K_cm³_per_s": 6.4e-14, "cross_section_cm²": {"150 K": 5.8e-23, "450 K": 2.5e-20}, "its_activation_energy_near_300_K_eV": 0.13}}, "hole_capture": {"reaction": "Sb_Si(-3) + h⁺ → Sb_Si(-2)", "centre": "attractive", "energy_released_eV": {"HSE06": 5.55, "DD-r²SCAN": 6.57, "HISS": 6.17, "r²SCAN": 4.94}, "barrier_rests_on_an_extended_curve_in": "r²SCAN", "barrier_on_the_curves_eV": {"HSE06": "over 2.5", "DD-r²SCAN": "over 2.5", "HISS": "over 2.5", "r²SCAN": "over 2.5"}, "Marcus's_barrier_eV": {"HSE06": "over 2.5", "DD-r²SCAN": "over 2.5", "HISS": "over 2.5", "r²SCAN": "over 2.5"}, "emitted_light_eV": {"HSE06": 4.28, "DD-r²SCAN": 5.2, "HISS": 4.79, "r²SCAN": 3.72}, "its_width_at_0_K_eV": {"HSE06": 0.57, "DD-r²SCAN": 0.58, "HISS": 0.58, "r²SCAN": 0.56}, "absorbed_light_that_frees_the_carrier_eV": {"DD-r²SCAN": 8.01}, "doubts_on_the_cross_section": "In HSE06 the capture releases over three times its relaxation energy, where one vibration gives far too little, and other routes usually take over. An attractive centre often captures much faster through its hydrogen-like states.", "direct_multiphonon_cross_section_at_300_K_cm²": {"HSE06": "under 1e-24", "DD-r²SCAN": "under 1e-24", "HISS": "under 1e-24", "r²SCAN": "under 1e-24"}, "in_HSE06": {"coupling_eV_per_u½Å": 0.034, "coupling_taken_at": "Sb_Si(-2)", "Sommerfeld_factor_at_300_K": 120.0}}, "agreement_between_methods": {"the_level_lies": {"in the gap's upper half": "HSE06, DD-r²SCAN, HISS and r²SCAN"}, "the_lower_barrier_on_the_curves_is": {"the electron's": "HSE06, DD-r²SCAN, HISS and r²SCAN"}, "the_electron's_capture_is": {"not inverted": "HSE06, HISS and r²SCAN", "inverted": "DD-r²SCAN"}, "the_hole's_capture_is": {"inverted": "HSE06, DD-r²SCAN, HISS and r²SCAN"}, "range_of_λ_among_the_hybrids_as_percent_of_its_mean": 9}, "atoms_in_HSE06": {"orbital_that_takes_the_carrier": "By Löwdin's projections at x = 0.5 and one k-point, which can make like atoms differ, it has 43% on Sb1 (mostly p), 18% on N3 (mostly p), 16% on Si1 (mostly p), 6% on O1 (mostly p) and 6% on N4 (mostly p), and 1% on the half of the atoms that is furthest from the defect.", "bonds_and_near_distances_that_change_most_Å_from_-2_to_-3": ["N3–Sb1 2.241 → 2.694", "Si1–Sb1 2.572 → 2.454", "Si1–O1 1.761 → 1.838", "Si2–O1 1.832 → 1.763", "N1–Sb1 2.079 → 2.131", "N2–Sb1 2.148 → 2.197"], "columns": "atom | place at x = 0, in Å from the defect's middle | move to x = 1, in Å | moments at x = 0 and 1, in μB | Bader charges likewise", "nearest_atoms": ["Sb1 | -0.83 0.13 -0.65 | 0.08 0.06 0.06 | 0.36 0.00 | 1.45 1.13", "O1 | 0.66 -0.29 0.98 | 0.02 0.00 0.09 | 0.07 0.00 | -1.62 -1.62", "Si1 | 1.70 -0.28 -0.44 | -0.04 -0.01 -0.04 | 0.17 0.00 | 2.83 2.54", "Si2 | 1.57 -1.67 1.77 | -0.02 0.02 -0.01 | 0.01 0.00 | 3.24 3.25", "N1 | -1.80 -0.35 -2.43 | 0.09 0.03 0.01 | 0.00 0.00 | -2.22 -2.23", "N2 | -1.64 -1.68 0.17 | 0.03 -0.01 -0.01 | 0.01 0.00 | -2.19 -2.20", "N3 | -2.65 1.10 0.22 | -0.45 0.08 0.05 | 0.14 0.00 | -2.21 -2.32", "N4 | 2.17 -0.36 -2.21 | 0.08 -0.04 -0.04 | 0.06 0.00 | -2.38 -2.40", "O2 | -4.34 3.08 -0.43 | -0.06 0.20 -0.15 | 0.01 0.00 | -1.70 -1.69", "O3 | -4.33 0.61 2.29 | -0.05 -0.04 0.19 | 0.01 0.00 | -1.70 -1.69"]}, "curves_in_HSE06": {"columns": "x | Q in u½Å | the cell's energy in eV above its own minimum, of Sb_Si(-2) | of Sb_Si(-3). Brackets mark a point that the curve leaves out, as one charge's electrons are changing their state there or before it, and a dash one that wasn't obtained.", "points": ["-1.20 | -3.50 | 2.658 | –", "-0.94 | -2.73 | 1.449 | (3.999)", "-0.65 | -1.91 | 0.635 | 2.932", "-0.35 | -1.02 | 0.166 | 1.988", "0.00 | 0.00 | 0.000 | 1.100", "0.25 | 0.73 | 0.074 | 0.619", "0.50 | 1.46 | 0.280 | 0.274", "0.75 | 2.19 | 0.602 | 0.069", "1.00 | 2.92 | 1.029 | 0.000", "1.36 | 3.96 | 1.817 | 0.143", "1.73 | 5.04 | 2.872 | 0.613", "2.09 | 6.09 | 4.159 | 1.422", "2.44 | 7.12 | 5.732 | 2.627"]}, "host_crystal": {"primitive_cell_Å": ["0.0000 0.0000 4.8559", "4.4423 2.7505 0.0000", "-4.4423 2.7505 0.0000"], "supercell_matrix": [[-2, 2, 1], [-2, -2, -1], [0, -2, 1]], "nearest_image_Å": 13.5, "means_over_directions_in_r²SCAN": {"optical_permittivity": 3.21, "static_permittivity": 5.98, "mean_longitudinal_optical_phonon_meV": 130}, "masses_of_one_band_and_valley_in_HSE06": {"electron": {"density_of_states": 0.46, "harmonic_mean": 0.46}, "hole": {"density_of_states": 2.3, "harmonic_mean": 2.3}}}, "notes_on_the_results": {"notes_with_values_in_HSE06_unless_they_name_another_method": ["Sb_Si(-2) is never the lowest charge (a negative U), by at least 0.17 eV: -1 and -3 are equal at 5.64 eV from the valence band's edge.", "The search for starts, in HSE06 or r²SCAN, met a state well under its own lowest Sb_Si(-2), at this charge or another, in which the host had rearranged further or another defect had formed. That state wasn't taken as a start.", "This Sb_Si(-3) lies 0.09 eV above the lowest that was found at that charge, and so is metastable. The level between the two charges' lowest states is at 5.46 eV from the valence band's edge."]}, "run_times": ["HSE06 relaxation and search for lower electronic states in our DFT code, 4 runs (160 atoms): 19 to 24 s each on one H100.", "HSE06 in our DFT code: both charges' relaxations, the points of both curves, and the searches for lower electronic states (160 atoms): 140 s on one H100.", "HSE06 relaxation of the perfect supercell, and band edges in the primitive cell, in our DFT code (160 atoms): 15 s on one H200.", "HSE06 electron–phonon couplings with the band edges in our DFT code (160 atoms): 115 s on one H100.", "DD-r²SCAN in our DFT code: both charges' relaxations, the points of both curves, and the searches for lower electronic states (160 atoms): 212 s on one H100.", "DD-r²SCAN relaxation of the perfect supercell, and band edges in the primitive cell, in our DFT code (160 atoms): 26 s on one H200.", "HISS in our DFT code: both charges' relaxations, the points of both curves, and the searches for lower electronic states (160 atoms): 210 s on one H100.", "HISS relaxation of the perfect supercell, and band edges in the primitive cell, in our DFT code (160 atoms): 36 s on one H200.", "r²SCAN in our DFT code: both charges' relaxations, the points of both curves, and the searches for lower electronic states (160 atoms): 660 s on 32 vCPUs (AMD EPYC 9755).", "r²SCAN relaxation of the perfect supercell, and band edges in the primitive cell, in our DFT code (160 atoms): 18 s on 32 vCPUs (AMD EPYC)."]}